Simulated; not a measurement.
{"formula": "Li2TaSbO6", "space_group": "R3", "property": "Mössbauer parameters", "of": {"nucleus": "121Sb"}, "method": {"name": "r²SCAN", "program": "dft", "known_error": "In our tests its isomer shifts missed 16 measured ones by 0.5 mm/s on average, and its quadrupole couplings missed 83 measured ones of various elements, three of them Sb's, by 10% in the median."}, "notes": ["The parameters are for atoms at rest. Velocities are for the γ ray of 37.13 keV. The coupling is eQVzz, for the ground level's tabulated quadrupole moment Q of −543 mb (Stone, IAEA, INDC(NDS)-0833, 2021).", "The isomer shift is against InSb, from the density at the nucleus by a straight line that is fitted to the measured shifts of 16 sites. In our tests that line put InSb itself at +0.47 mm/s, and not at zero. How well it ranks similar crystals hasn't been tested.", "Spin–orbit coupling is left out, which can move the gradients at and beside Ta and Sb. In our tests it moved some heavy elements' by next to nothing, and Bi's in Bi₂Se₃ by over half.", "The remaining notes are on the crystal's structure and ground state.", "In a wide-gap oxide of Ti, V, Nb, Ta, Mo or W, the gap in r²SCAN is typically 0 to 15% below the measured edge of absorption, by our tests."], "structure": {"cell": {"a": 5.127, "c": 13.676}, "sites": [["Li", "3a", 0, 0, 0], ["Li", "3a", 0, 0, 0.4943], ["Ta", "3a", 0, 0, 0.2146], ["Sb", "3a", 0, 0, 0.7136], ["O", "9b", 0.0443, 0.3436, 0.7893], ["O", "9b", 0.0456, 0.702, 0.2897]], "relaxed_in": "r²SCAN", "starting_structure": "a calculated one from the Alexandria database"}, "values": {"sites": {"Sb": {"isomer_shift_mm_per_s": 8.74, "quadrupole_coupling_mm_per_s": 0.04, "Vzz_1e21_V_per_m2": -0.096, "asymmetry": 0, "Vzz_axis": "along c"}}}, "ground_state": {"method": "r²SCAN", "program": "dft", "energy_above_hull_meV_per_atom": 9, "magnetic_order": "none"}, "notes_on_the_results": {"notes": ["By Löwdin's projections, Sb's valence shell holds 0.95 s and 1.77 p electrons, of which the p orbital along the axis of Vzz holds 0.59 electrons, and the two across it 0.59 each on average. These counts move charge from anions to cations, so they compare only between sites with like neighbours, and to about 0.03 electron. In our tests an imbalance of under 0.2 electron followed the gradient poorly. In a few test crystals an s electron was worth about −19 mm/s of shift, and a p electron +1."]}, "run_times": {"this_property": ["r²SCAN single point with electric field gradients (10 atoms, 432 k-points): 10 s on 4 vCPUs (AMD EPYC).", "r²SCAN single point (10 atoms, 432 k-points): 18 s on 4 vCPUs (Intel Xeon).", "Together these used 1.9 vCPU-minutes."]}}